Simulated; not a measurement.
{"formula": "CrNiIr2", "space_group": "Pmmm", "property": "electric field gradients and quadrupole couplings", "method": {"name": "r²SCAN", "program": "our DFT code", "known_error": "These runs use our DFT code's usual PAW data, as the ground state did."}, "notes": ["The gradients are for atoms at rest. Vzz is the tensor's principal value of largest size. A coupling is the size of eQVzz/h, for the isotope's tabulated quadrupole moment Q (Stone, IAEA, INDC(NDS)-0833, 2021).", "Spin–orbit coupling is left out, which can move the gradients at and beside Ir. In our tests it moved some heavy elements' by next to nothing, and Bi's in Bi₂Se₃ by over half.", "The remaining notes are on the crystal's structure and ground state.", "r²SCAN puts the magnetic metals Cr, Fe and Co too low in energy beside many of their compounds, so one that has been made can seem unstable, most of all where that element is among its competing phases.", "r²SCAN can give a metal moments that are too large, or that the real one lacks, and can choose the wrong order."], "caution": "Some of these results are doubtful; see the notes after them.", "structure": {"cell": {"a": 2.679, "b": 3.621, "c": 5.333}, "sites": [["Cr", "1a", 0, 0, 0], ["Ni", "1c", 0, 0, 0.5], ["Ir", "2t", 0.5, 0.5, 0.2524]], "relaxed_in": "r²SCAN", "starting_structure": "a calculated one from the Alexandria database"}, "values": {"sites": {"Cr": {"Vzz_1e21_V_per_m2": -3.12, "asymmetry": 0.71, "isotope": "53Cr", "quadrupole_coupling_size_MHz": 11.3, "highest_NQR_line_MHz": 6.12}, "Ni": {"Vzz_1e21_V_per_m2": 2.48, "asymmetry": 0.2, "isotope": "61Ni", "quadrupole_coupling_size_MHz": 9.71, "highest_NQR_line_MHz": 4.89}, "Ir": {"Vzz_1e21_V_per_m2": 8.11, "asymmetry": 0.01, "Vzz_axis": "along b", "isotope": "191Ir", "quadrupole_coupling_size_MHz": 160, "highest_NQR_line_MHz": 80.0}}}, "ground_state": {"method": "r²SCAN", "program": "our DFT code", "energy_above_hull_meV_per_atom": 83, "magnetic_order": "ferrimagnetic", "kind_of_order_is_decided_in_this_method": false}, "notes_on_the_results": {"notes": ["Among the atoms of Ir, Vzz lies along 2 different directions.", "By Löwdin's projections in our DFT code, Ir's d orbitals hold 7.97 electrons, and dxy + dx²−y² − (dxz + dyz)/2 − dz² is −0.11, with z along the axis of Vzz. These counts move charge from anions to cations, so they compare only between sites with like neighbours, and to about 0.03 electron. A positive imbalance makes Vzz more positive, but uneven p orbitals, which aren't counted, often outweigh it.", "The gradient at Ir is less sure than the known error says.", "The gradient at Ni is less sure than the known error says. In our repeats of gradients over 0.3 × 10²¹ V/m² that passed our other checks, our DFT code's and VASP's sizes differed by over a quarter at 17 of 48 sites of Ni, against 4% of the sites of most other elements.", "At Cr and Ni, a coarser mesh of k-points may change the gradient by up to a quarter, or by 0.04 × 10²¹ V/m² where it is small.", "The gradients are those of the magnetic state, whose order, uneven filling of the orbitals or slight distortion can give a site a gradient or an asymmetry that the structure's symmetry forbids. Where it makes a site's atoms differ, the largest is given. Vzz runs from −3.12 to +3.05 at Cr and from −2.24 to +2.48 at Ni. An NQR line leaves out the hyperfine field of that order, which would split it.", "The remaining notes are on the crystal's structure and ground state.", "The magnetic order is undecided, since the lowest states are too close to rank with confidence."]}, "run_times": {"this_property": ["Our DFT code, r²SCAN single point with electric field gradients (8 atoms, 3,888 k-points, spin-polarised): 2.3 min on 16 vCPUs (Intel Xeon).", "Our DFT code, r²SCAN single point with electric field gradients on a coarser k-mesh as a check (8 atoms, 1,728 k-points, spin-polarised): 37 s on 16 vCPUs (Intel Xeon).", "Our DFT code, r²SCAN single point (8 atoms, 810 k-points, spin-polarised): 58 s on 16 vCPUs (AMD EPYC).", "Together these used 62 vCPU-minutes."]}}